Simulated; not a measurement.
{"formula": "RaYCuSe3", "space_group": "Cmcm", "property": "electric field gradients and quadrupole couplings", "method": {"name": "r²SCAN+rVV10", "program": "dft", "known_error": "In our tests on 74 crystals, 83 quadrupole couplings of various elements lay typically 10% from the measured ones, and within 25% four times in five, though small ones can be far off."}, "notes": ["The gradients are for atoms at rest. Vzz is the tensor's principal value of largest size. A coupling is the size of eQVzz/h, for the isotope's tabulated quadrupole moment Q (Stone, IAEA, INDC(NDS)-0833, 2021). A site's number counts its element's sites in the structure's order.", "We haven't compared a gradient at Ra with measurement, so the known error doesn't cover it.", "The values leave out spin–orbit coupling.", "The remaining notes are on the crystal's structure and ground state.", "Nearly all the compounds of Ra from which the hull is built are copies of like elements' compounds, so a missing competing phase is likelier than usual.", "r²SCAN+rVV10 puts Cu's and Ag's filled d levels too high, so such a compound's gap is typically 0.6 to 1.1 eV too narrow, and can close."], "caution": "Some of these results are doubtful; see the notes after them.", "values": {"sites": {"Ra": {"Vzz_1e21_V_per_m2": -5.78, "asymmetry": 0.89}, "Y": {"Vzz_1e21_V_per_m2": 1.43, "asymmetry": 0.68}, "Cu": {"Vzz_1e21_V_per_m2": -0.96, "asymmetry": 0.36, "Vzz_axis": "along c", "isotope": "63Cu", "quadrupole_coupling_size_MHz": 5.1, "highest_NQR_line_MHz": 2.6}, "Se1": {"Vzz_1e21_V_per_m2": -8.48, "asymmetry": 0.95}, "Se2": {"Vzz_1e21_V_per_m2": 8.78, "asymmetry": 0.09}}}, "structure": {"cell": {"a": 4.181, "b": 14.224, "c": 10.633}, "sites": [["Ra", "4c", 0, 0.2555, 0.25], ["Y", "4a", 0, 0, 0], ["Cu", "4c", 0, 0.5346, 0.25], ["Se", "4c", 0, 0.9369, 0.25], ["Se", "8f", 0, 0.3679, 0.5594]], "relaxed_in": "r²SCAN+rVV10", "starting_structure": "a guess, made by putting other elements into another crystal's structure, with its cell estimated from like compounds, by learned potentials and a fit to DFT's volumes"}, "ground_state": {"method": "r²SCAN+rVV10", "program": "dft", "energy_above_hull_meV_per_atom": 0, "magnetic_order": "none"}, "notes_on_the_results": {"notes": ["By Löwdin's projections, Cu's d orbitals hold 9.81 electrons, and dxy + dx²−y² − (dxz + dyz)/2 − dz² is +0.02, with z along the axis of Vzz. These counts move charge from anions to cations, so they compare only between sites with like neighbours, and to about 0.03 electron. A positive imbalance makes Vzz more positive, but uneven p orbitals, which aren't counted, often outweigh it.", "Where the asymmetry is near 1, Vzz's sign and axis say little."]}, "run_times": {"this_property": ["r²SCAN+rVV10 single point with electric field gradients (12 atoms, 144 k-points): 71 s on 4 vCPUs (Intel Xeon).", "r²SCAN+rVV10 single point (12 atoms, 144 k-points): 67 s on 4 vCPUs (Intel Xeon).", "Together these used 9.2 vCPU-minutes."]}}